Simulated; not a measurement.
{"formula": "CrV3Se8", "space_group": "R-3m", "property": "electric field gradients and quadrupole couplings", "method": {"name": "r²SCAN+rVV10", "program": "dft", "known_error": "In our tests on 74 crystals, none a known magnet or with a U, 83 quadrupole couplings lay typically 10% from the measured ones, but small ones can be far off, and in four salts with nearly degenerate d orbitals Fe's Mössbauer splittings were mostly 1.6 to 3 times too large."}, "notes": ["The gradients are for atoms at rest. Vzz is the tensor's principal value of largest size. A coupling is the size of eQVzz/h, for the isotope's tabulated quadrupole moment Q (Stone, IAEA, INDC(NDS)-0833, 2021). A site's number counts its element's sites in the structure's order.", "The gradients are those of the magnetic state, whose order, uneven filling of the orbitals or slight distortion can give a site a gradient or an asymmetry that the structure's symmetry forbids. Where it makes a site's atoms differ, the largest is given. An NQR line leaves out the hyperfine field of that order, which would split it.", "The remaining notes are on the crystal's structure and ground state.", "Without a U, r²SCAN+rVV10 can turn an insulating sulfide or selenide with moments into a metal, as r²SCAN did GaV₄S₈ in our tests, though most such metals had no gap in HSE06 either.", "r²SCAN+rVV10 can give a metal moments that are too large, or that the real one lacks, and can choose the wrong order."], "caution": "Some of these results are doubtful; see the notes after them.", "values": {"sites": {"Cr": {"Vzz_1e21_V_per_m2": -3.91, "asymmetry": 0.0, "isotope": "53Cr", "quadrupole_coupling_size_MHz": 14.2, "highest_NQR_line_MHz": 7.09}, "V": {"Vzz_1e21_V_per_m2": 3.76, "asymmetry": 0.71, "Vzz_axis": "at 29° to its shortest bond (to Se)", "isotope": "51V", "quadrupole_coupling_size_MHz": 4.73, "highest_NQR_line_MHz": 0.959}, "Se1": {"Vzz_1e21_V_per_m2": -11.2, "asymmetry": 0.0}, "Se2": {"Vzz_1e21_V_per_m2": -11.3, "asymmetry": 0.22}}}, "structure": {"cell": {"a": 6.758, "c": 18.969}, "sites": [["Cr", "3a", 0, 0, 0], ["V", "9e", 0.5, 0, 0], ["Se", "6c", 0, 0, 0.2522], ["Se", "18h", 0.1662, 0.8338, 0.0816]], "relaxed_in": "r²SCAN+rVV10", "starting_structure": "a calculated one from the Alexandria database"}, "ground_state": {"method": "r²SCAN+rVV10", "program": "dft", "energy_above_hull_meV_per_atom": 35, "magnetic_order": "ferrimagnetic", "kind_of_order_is_decided_in_this_method": false}, "notes_on_the_results": {"notes": ["By Löwdin's projections, V's d orbitals hold 3.76 electrons, and dxy + dx²−y² − (dxz + dyz)/2 − dz² is +0.14, with z along the axis of Vzz. These counts move charge from anions to cations, so they compare only between sites with like neighbours, and to about 0.03 electron. A positive imbalance makes Vzz more positive, but uneven p orbitals, which aren't counted, often outweigh it.", "At Cr, Se1 and Se2, a coarser mesh of k-points may change the gradient by up to a quarter, or by 0.04 × 10²¹ V/m² where it is small.", "The remaining notes are on the crystal's structure and ground state.", "The magnetic order is undecided, since the lowest states are too close to rank with confidence.", "Against the structure on which the magnetic orders were first compared, the lowest one's relaxation strains the crystal by up to 1.3%."]}, "run_times": {"this_property": ["r²SCAN+rVV10 single point with electric field gradients, 2 runs (12 atoms, spin-polarised): 41 s (432 k-points) and 69 s (800 k-points) on 16 vCPUs (AMD EPYC).", "r²SCAN+rVV10 single point (12 atoms, 8×8×8 k-mesh, spin-polarised): 57 s on 16 vCPUs (AMD EPYC).", "Together these used 45 vCPU-minutes."]}}